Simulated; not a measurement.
{"formula": "Na2PbUTe4", "space_group": "P2/m", "property": "altermagnetism and spin splitting", "method": {"name": "r²SCAN+rVV10", "program": "dft", "known_error": "Its classing of a given order agreed with a second analysis for all 137 antiferromagnets in our tests, so it is as sure as the calculated order and structure."}, "notes": ["The values leave out spin–orbit coupling.", "The remaining notes are on the crystal's structure and ground state.", "A partly filled 5f shell has several states in r²SCAN, and a calculation can end in one that is up to 0.1 eV per atom above the lowest, with another gap and another ranking of the magnetic orders.", "The moments on uranium are the spins alone, without the orbital moment, which opposes the spin and is usually as large or larger. The real moments on uranium, and their order, may be quite different, or they may vanish.", "Without spin–orbit coupling, the gap in r²SCAN+rVV10 of a compound of Pb, Bi or Po can be far wider than the real one, as it is in PbTe and Bi₂Te₃.", "r²SCAN+rVV10 can choose the wrong magnetic order, or give one to a crystal that really has none."], "structure": {"cell": {"a": 7.761, "b": 4.522, "c": 7.886, "beta": 109.2}, "sites": [["Na", "1a", 0, 0, 0], ["Na", "1f", 0, 0.5, 0.5], ["Pb", "1e", 0.5, 0.5, 0], ["U", "1g", 0.5, 0, 0.5], ["Te", "2m", 0.2602, 0, 0.7352], ["Te", "2n", 0.262, 0.5, 0.2645]], "relaxed_in": "r²SCAN+rVV10", "starting_structure": "a calculated one from the Alexandria database"}, "values": {"is_altermagnet": false, "largest_spin_moment_within_a_sphere_μB": 2.18}, "ground_state": {"method": "r²SCAN+rVV10", "program": "dft", "energy_above_hull_meV_per_atom": 9, "magnetic_order": "antiferromagnetic"}, "notes_on_the_results": {"notes": ["In the calculated order, spins are parallel out to 4.52 Å, and opposed in all of the U–U pairs at 7.76 Å and in all at 7.89 Å. The real crystal's pattern can be another.", "It isn't an altermagnet, since a translation takes one spin's atoms to the other's, which makes the two spins' bands the same at every k-point. None of the orders that were searched is one."]}}